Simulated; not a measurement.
{"formula": "Zn2SnGeN4", "space_group": "I-4", "property": "Bader charges", "method": {"name": "r²SCAN, with Bader's analysis of the density", "program": "our DFT code", "known_error": "In our tests on over 100 crystals, our DFT code's and VASP's mean charges of an element differed by 0.01 e in the median, and by about 0.3 e at most, in perchlorates, where our DFT code's match a calculation with all the electrons."}, "notes": ["A Bader charge is not an oxidation state: in a salt it's usually smaller, and in an alloy it also counts how the atoms share the space.", "Our own script averages the atoms' charges, and gives any maximum of the density on a bond between two like atoms of a non-metal or metalloid to those atoms.", "The values leave out spin–orbit coupling.", "The remaining notes are on the crystal's structure and ground state.", "The gap in r²SCAN is typically 20 to 30% too narrow, by our tests."], "structure": {"cell": {"a": 4.647, "c": 9.166}, "sites": [["Zn", "2a", 0, 0, 0], ["Zn", "2c", 0, 0.5, 0.25], ["Sn", "2b", 0, 0, 0.5], ["Ge", "2d", 0, 0.5, 0.75], ["N", "8g", 0.2306, 0.2647, 0.8673]], "relaxed_in": "r²SCAN", "starting_structure": "a calculated one from the Open Quantum Materials Database"}, "values": {"mean_charges_e": {"Zn": 1.11, "Sn": 2.02, "Ge": 2.05, "N": -1.57}, "mean_basin_volumes_Å3": {"Zn": 10.9, "Sn": 13.5, "Ge": 8.8, "N": 13.7}}, "ground_state": {"method": "r²SCAN", "program": "our DFT code", "energy_above_hull_meV_per_atom": 15, "magnetic_order": "none"}, "run_times": {"this_property": ["Our DFT code, r²SCAN single point with Bader charges (8 atoms, 432 k-points): 18 s on 4 vCPUs (AMD EPYC)."]}}